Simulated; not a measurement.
{"formula": "Ba2Sr7Ca3", "space_group": "P2/m", "property": "Bader charges", "method": {"name": "r²SCAN, with Bader's analysis of the density", "program": "our DFT code", "known_error": "In our tests on over 100 crystals, our DFT code's and VASP's mean charges of an element differed by 0.01 e in the median, and by about 0.3 e at most, in perchlorates, where our DFT code's match a calculation with all the electrons."}, "notes": ["Sites are numbered by element in the order of the structure's list, and are given only where an element's atoms differ by 0.05 e or more.", "A Bader charge is not an oxidation state: in a salt it's usually smaller, and in an alloy it also counts how the atoms share the space.", "Our own script averages the atoms' charges, and gives any maximum of the density on a bond between two like atoms of a non-metal or metalloid to those atoms."], "caution": "Some of these results are doubtful; see the notes after them.", "values": {"mean_charges_e": null}, "structure": {"cell": {"a": 7.371, "b": 4.196, "c": 21.845, "beta": 92.96}, "sites": [["Ba", "2m", 0.2186, 0, 0.3366], ["Sr", "1b", 0, 0.5, 0], ["Sr", "2m", 0.1473, 0, 0.8416], ["Sr", "2m", 0.2543, 0, 0.5382], ["Sr", "2n", 0.3525, 0.5, 0.1586], ["Ca", "1d", 0.5, 0, 0], ["Ca", "2n", 0.2923, 0.5, 0.6944]], "relaxed_in": "r²SCAN", "starting_structure": "a calculated one from the Alexandria database"}, "ground_state": {"method": "r²SCAN", "program": "our DFT code", "energy_above_hull_meV_per_atom": 58, "magnetic_order": "ferromagnetic", "kind_of_order_is_decided_in_this_method": false}, "notes_on_the_results": {"notes": ["A run for this analysis departs from the ground state's: a moment differs by 1.96 μB. So one of the two isn't converged, or they are in different states. For that reason its figures, which follow, don't count as the crystal's values.", "Bader charges, in e, as each element's mean: Ba +0.57, Sr +0.25 and Ca −0.85.", "The density has maxima away from the nuclei, whose 0.38 electrons per formula unit belong to no atom.", "Where an element's atoms differ, their charges by site are: Sr1 +0.47, Sr2 +0.32 to +0.39, Sr3 −0.14 to −0.08, Sr4 +0.37 to +0.45, Ca1 −0.99 and Ca2 −0.82 to −0.73.", "The atoms' regions have mean volumes, in Å³, of: Ba 51.6, Sr 51.2 and Ca 68.2.", "The remaining notes are on the crystal's structure and ground state.", "The magnetic order is undecided, since a rougher run with opposed spins, which are slight within the atomic spheres, ended near or below parallel spins and wasn't followed up. DFT often gives a metal weak moments that the real one lacks, so this one's may not be real.", "In its magnetic order, a distortion shifts atoms by up to 0.02 Å, which is averaged out in the structure that is given."]}, "run_times": {"this_property": ["Our DFT code, r²SCAN single point with Bader charges (12 atoms, 144 k-points, spin-polarised): 18 min on 16 vCPUs (AMD EPYC)."]}}